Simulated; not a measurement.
{"what": "the Al 2p, O 1s and N 1s XPS lines at a defect", "defect": "Al in place of Zr", "place": "2.4 Å from the electrode's outer plane at interface 1", "stack": "monoclinic ZrO₂(010) between TiN(001) electrodes", "series": ["XPS lines: Al in place of the oxide's cation at the interface, for monoclinic ZrO₂ between electrodes, by the electrode"], "model": "The clean cell has 288 atoms and an area of 108 Å², with sides of 10.7 and 10.8 Å. It repeats the electrode and the oxide with no vacuum, so it's a shorted capacitor with two interfaces, whose outer planes of metal are 21.6 Å apart. The electrode is 5 atomic planes of rock-salt TiN(001). It's strained by +3.3% and −2.3% in the plane, to fit the oxide, which has r²SCAN's lattice. The oxide has its exact formula, with no further oxygen for the electrode. From interface 1 to 2, its planes of 8 cations have 12, 12, 16, 16, 16, 16, 13 and 11 O atoms before, between and after them. The electrode has drawn O outwards, so that the oxide's outer layers are rebuilt and have O vacancies of their own. The learned potential PET-MAD annealed its faces from 2200 K, with springs that kept the electrode whole and the layers from mixing. r²SCAN took the lowest of 3 such stacks, tried 14 local disturbances on it (none of the last round lowered it by over 0.06 eV), and relaxed its atoms and period. It is one model, and a real interface has many structures. This stack's scavenging energies on an inner site of N are for the electrode's middle plane. ", "method": "XPS binding energies by ΔSCF in VASP 6.6.1, with plane waves to 420 eV and PAW potentials, in the meta-GGA r²SCAN, the meta-GGA LAK and the GGA PBEsol, each self-consistent. A binding energy is the total energy with one core electron taken from one atom, less the ground state's, with the atoms held. The valence electrons relax about the hole. The hole is spherical and has no spin, and the other core electrons are frozen, so there are no multiplets, spin–orbit splittings, satellites or widths. The structures were relaxed beforehand in our DFT code's r²SCAN. The runs have the one k-point (¼, ¼, 0), 0.2 eV of Gaussian smearing and no spin. The electron goes to the Fermi level, so the cell stays neutral. The hole's periodic images are removed by this study's own model of a Gaussian charge between grounded plates, with the oxide's calculated optical permittivity. The metal's electrons screen the hole, partly on its own atom, whose gain is counted in the bands within about 1 eV of the Fermi level. Holes are made only in the metal and within about 5.5 Å of it, since in so small a cell a further one and its images can pull the oxide's conduction band down to the Fermi level. The defect has the lowest form that a search found near its site, from starts that were built by rule or proposed by learned potentials. It's named as it was built, and its bonds show what it became. Only a few of the added and near atoms have a hole. Most near ones were picked for a bond to an added atom or for the largest change of their potential in our DFT code, so they aren't typical. The Fermi level sets its charge. Its own images are removed by that model too, with the static permittivity and a charge that is fitted to the far atoms' levels. The PAW files are Al_GW, N, O, Ti_sv and Zr_sv. Where mixing didn't settle, a run went on by direct minimisation, and any error from FEXCP is that first try's.", "known_errors": "Against measurements, this study's HSE06 values (r²SCAN's at metals) were off on average by 0.32 eV (28.4%) in 55 shifts of atoms at interfaces or defects (with the right sign in 50 of the 51 of 0.3 eV or more), 0.33 eV (12.1%) in 16 shifts between layers (with the right sign in 16 of the 16 of 0.3 eV or more) and 0.42 eV (42% of a typical shift of 1 eV) in 38 lines counted from another element's or from a metal's Fermi level. Our marks are 25% with nine right signs in ten for each of the first two groups, and 0.5 eV for the third. By those, the first misses. Without GeO₂'s values, whose miss led us to change Ge's PAW file, the first group was 0.29 eV (26.6%) off, and the first misses. 49 more measured values have no calculated one. A measured peak's assignment to a bonding is itself often inferred, and some were measured on another shell, as Ga's and Ge's 3d. Of the shifts in the first two groups, O's 12 were 0.50 eV (32.1%) off. As a test of the frozen core, HSE06's shifts between gas molecules were set against all-electron ΔSCF in PySCF: Al 2p was, on average over 2 shifts, 0.15 eV (12%) off; O 1s was, on average over 15 shifts, 0.02 eV (1%) off; N 1s was, on average over 5 shifts, 0.07 eV (2%) off. The oxide's binding energies include this model's interface dipole, and are probably too high: against 18 measurements, such stacks' barriers for electrons in our DFT code's HSE06 were 0.8 eV off on average (25%) with oxidised interfaces and 1.3 eV (42%) with stoichiometric ones, mostly too low. In r²SCAN, in two stacks on Ru, a 4 × 4 mesh of k-points lowered the metal's line by 0.12 to 0.13 eV, which can be most of a metal atom's shift, and six of the oxide's by up to 0.06 eV (6% of a shift of 1 eV). In four stacks, twice the area moved eight of the oxide's lines by −0.07 to +0.12 eV. It raised most those whose hole draws part of an electron into the oxide, as happens where the barrier is low. ", "notes": ["With the defect, 7 bonds beyond the defect's own atoms have formed or broken, so the changes include a rearrangement of the stack.", "The electrode has drawn O outwards, so that the oxide's outer layers are rebuilt and have O vacancies of their own. This stack's scavenging energies on an inner site of N are for the electrode's middle plane. ", "No value is given where the hole and its periodic images pull an empty level of the oxide down to the Fermi level, and so draw electrons from the metal, which sudden photoemission need not do. That is so in r²SCAN, LAK and PBEsol for O141 in the clean stack, O258 in the clean stack, O148 in the clean stack and O148 with the defect.", "With spin, our DFT code's r²SCAN gives some of the clean stack's atoms moments of up to 0.4 μB, which these runs lack."], "conventions": "A shift is positive where the binding energy is higher, and counts from a layer's mean line in the clean stack: O 1s from that of the monoclinic ZrO₂(010) and N 1s from that of the electrode. A mean line is that of the layer's regular inner atoms, with their mean initial state and the mean screening of up to three of them. In the oxide they are those 3 to 5.5 Å from the metal, which screens them more than it would a thick film, and so unevenly that this zero is uncertain by a few tenths of an eV. A shift's initial-state part is that of the core's Kohn–Sham level in the ground state, and its final-state part is the rest, which comes from how the hole is screened. Each binding energy is calculated as a difference from the same line in a gas, and put on an absolute scale by the measured Al 2p at 79.33 eV in Al(C₅H₇O₂)₃ (as given in Schaaf, Lawrence Berkeley Laboratory preprint LBL-4176, 1975, on an old scale that is probably about 0.2 eV low), O 1s at 539.9 eV in H₂O (as given in Huang, J. Chem. Theory Comput., 20, 7990, 2024) and N 1s at 405.56 eV in NH₃ (as given in Huang, J. Chem. Theory Comput., 20, 7990, 2024). A shift uses no measured value. Bader charges are our DFT code's, in r²SCAN, without the hole. Atoms keep their numbers in the clean stack. A depth counts from the plane that divides two layers, which an interface's own atoms can lie on either side of. Added atoms follow the last. A change is an atom's binding energy with the defect, less its own in the clean stack. Places in Å count from the defect's centre, with z across the layers.", "mean_lines_of_the_clean_stack": [{"line": "N 1s", "layer": "electrode", "inner_atoms": 12, "of_which_a_hole_counts_in_the_mean": 1, "shift_eV": "the zero", "N 1s binding energy from the Fermi level, eV": {"r²SCAN": 397.03, "LAK": 396.97, "PBEsol": 397.26}, "standard_deviation_of_their_initial_state_shifts_in_PBEsol_eV": 0.03}, {"line": "O 1s", "layer": "monoclinic ZrO₂(010)", "inner_atoms": 25, "of_which_a_hole_counts_in_the_mean": 0, "shift_eV": "the zero", "standard_deviation_of_their_initial_state_shifts_in_PBEsol_eV": 0.17}], "the_same_atoms_in_the_clean_stack": [{"atom": "O148", "place": "4.3 Å into the monoclinic ZrO₂(010) from the electrode's outer plane at interface 1", "bonds_angstrom": {"Zr160": 2.062, "Zr132": 2.207, "Zr154": 2.243, "Zr134": 2.612}, "bader_charge": -1.35}, {"atom": "N97", "place": "in the electrode's outer plane at interface 1", "bonds_angstrom": {"Ti103": 2.041, "Ti115": 2.053, "Ti104": 2.115, "Ti114": 2.169, "Ti76": 2.196, "Zr132": 2.489}, "bader_charge": -1.78, "N 1s shift, eV": {"r²SCAN": -0.01, "LAK": -0.03, "PBEsol": 0.0}, "parts_of_PBEsol's_shift_eV": {"initial_state": -0.03, "final_state": 0.03}, "N 1s binding energy from the Fermi level, eV": {"r²SCAN": 397.02, "LAK": 396.93, "PBEsol": 397.26}}], "with_the_defect": [{"place": "2.4 Å into the monoclinic ZrO₂(010) from the electrode's outer plane at interface 1", "new_bonds_angstrom": {"N97–Al289": 2.32, "N116–Zr134": 2.72, "O121–Al289": 1.86, "O122–Zr134": 2.31, "O122–Al289": 2.1, "O128–Al289": 1.9, "Zr131–O152": 2.13, "Zr134–O137": 2.7, "O138–Al289": 1.95, "O148–Al289": 1.82}, "broken_bonds_angstrom": {"Zr134–O141": 2.94, "Zr134–O148": 3.1, "O148–Zr154": 3.06}, "atoms_with_a_hole": [{"atom": "Al289", "which": "added", "place": "2.4 Å into the monoclinic ZrO₂(010) from the electrode's outer plane at interface 1", "bonds_angstrom": {"O148": 1.824, "O121": 1.86, "O128": 1.897, "O138": 1.951, "O122": 2.105, "N97": 2.316}, "bader_charge": 2.6, "Al 2p binding energy from the Fermi level, eV": {"r²SCAN": 75.01, "LAK": 75.11, "PBEsol": 74.85}, "its_gain_of_electrons_with_the_hole_in_r²SCAN": 0.03}, {"atom": "O148", "which": "bonded to the added Al", "place": "4.1 Å into the monoclinic ZrO₂(010) from the electrode's outer plane at interface 1", "bonds_angstrom": {"Al289": 1.824, "Zr160": 1.958}, "bond_angles_degrees": [142], "bader_charge": -1.44}, {"atom": "N97", "which": "bonded to the added Al", "place": "in the electrode's outer plane at interface 1", "bonds_angstrom": {"Ti103": 2.05, "Ti115": 2.076, "Ti104": 2.088, "Ti114": 2.132, "Ti76": 2.146, "Al289": 2.316}, "bader_charge": -1.82, "N 1s shift, eV": {"r²SCAN": -0.22, "LAK": -0.23, "PBEsol": -0.2}, "parts_of_PBEsol's_shift_eV": {"initial_state": -0.27, "final_state": 0.07}, "N 1s binding energy from the Fermi level, eV": {"r²SCAN": 396.82, "LAK": 396.74, "PBEsol": 397.06}, "change_eV": {"r²SCAN": -0.2, "LAK": -0.2, "PBEsol": -0.2}, "parts_of_PBEsol's_change_eV": {"initial_state": -0.23, "final_state": 0.03}}], "near_atoms_angstrom": {"Al289": [0.0, 0.0, 0.0], "O148": [-0.1, 0.33, 1.79], "O121": [1.8, -0.36, -0.29], "O128": [-0.42, -1.83, -0.29], "O138": [0.22, 1.91, -0.33], "O122": [-1.97, 0.68, -0.3], "N97": [-0.12, 0.07, -2.31], "Ti103": [1.89, -0.34, -2.39], "Ti104": [-0.44, -1.99, -2.38], "Zr134": [-1.37, 2.79, 0.4], "Ti114": [0.25, 2.17, -2.33], "Ti115": [-2.15, 0.49, -2.36], "O152": [-2.81, -0.83, 1.81], "Zr160": [-1.38, 0.45, 3.27], "O144": [-2.53, 1.89, 1.94], "N109": [2.27, 1.75, -2.36], "Zr135": [3.7, -0.81, -0.09]}, "PBEsol's initial-state changes of the near atoms' lines, with no hole, eV": {"O148 1s": -0.72, "O121 1s": -0.36, "O128 1s": -0.17, "O138 1s": -0.16, "O122 1s": -0.1, "N97 1s": -0.23, "Ti103 2p": -0.03, "Ti104 2p": -0.03, "Zr134 3d": -0.05, "Ti114 2p": -0.01, "Ti115 2p": 0.1, "O152 1s": -0.07, "Zr160 3d": 0.1, "O144 1s": 0.01, "N109 1s": -0.03, "Zr135 3d": -0.11}}], "median minutes for one hole on 32 CPUs, with each functional starting from the last one's orbitals": {"PBEsol": 12.6, "r²SCAN": 8.0, "LAK": 8.1}, "run_times": ["single points of the ground state in VASP, in PBEsol, then r²SCAN, then LAK, 2 runs (288 atoms): 1,406 to 5,636 s each on 32 vCPUs (AMD EPYC, Intel Xeon).", "single points with a core hole in VASP, in PBEsol, then r²SCAN, then LAK, 8 runs (288 atoms): 1,224 to 2,536 s each on 32 vCPUs (AMD EPYC, Intel Xeon)."]}